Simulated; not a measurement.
{"formula": "Ti9ZnGa2", "space_group": "P4/mmm", "property": "altermagnetism and spin splitting", "method": {"name": "r²SCAN", "program": "dft", "known_error": "Its classing of a given order agreed with a second analysis for all 137 antiferromagnets in our tests, so it is as sure as the calculated order and structure."}, "notes": ["The remaining notes are on the crystal's structure and ground state.", "r²SCAN can give a metal moments that are too large, or that the real one lacks, and can choose the wrong order."], "structure": {"cell": {"a": 4.027, "c": 11.965}, "sites": [["Ti", "1a", 0, 0, 0], ["Ti", "2e", 0, 0.5, 0.5], ["Ti", "2g", 0, 0, 0.3327], ["Ti", "4i", 0, 0.5, 0.167], ["Zn", "1c", 0.5, 0.5, 0], ["Ga", "2h", 0.5, 0.5, 0.3325]], "relaxed_in": "r²SCAN", "starting_structure": "a calculated one from the Alexandria database"}, "values": {"is_altermagnet": false, "largest_spin_moment_within_a_sphere_μB": 0.57, "best_other_order_less_best_altermagnet_meV_per_magnetic_atom": -5.1}, "ground_state": {"method": "r²SCAN", "program": "dft", "energy_above_hull_meV_per_atom": 10, "magnetic_order": "antiferromagnetic"}, "notes_on_the_results": {"notes": ["In the calculated order, spins are opposed in all of the Ti2–Ti2 pairs at 2.85 Å and in all of the Ti4–Ti4 pairs at 2.85 Å. An element's sites are numbered as they come in the structure. The real crystal's pattern can be another.", "It isn't an altermagnet, since a translation takes one spin's atoms to the other's, which makes the two spins' bands the same at every k-point. Of the orders that were searched, the best altermagnet lies 5.1 meV per magnetic atom higher. That compares the best order of each sort on the structure and k-points of the search's rougher runs, and so leaves out what each gains by relaxing."]}}